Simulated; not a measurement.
{"formula": "ZnS", "space_group": "R3m", "property": "effective masses", "method": {"name": "r²SCAN without spin–orbit coupling or phonons, as the bare bands' conductivity masses, averaged over each edge's carriers at 300 K", "program": "The DFT code and BoltzTraP2 26.3.1", "known_error": "In our tests against HSE06 with spin–orbit coupling, r²SCAN's mean masses were 8% off for the electrons of 12 semiconductors and 13% off for the holes of nine, which were mostly too light."}, "notes": ["A carrier's mass is the harmonic mean over directions.", "The distance to the next band is the least at one k-point, among the states within 0.1 eV of the edge.", "Spin–orbit coupling splits a degenerate valence top, and can make the holes' density-of-states mass lighter.", "The remaining notes are on the crystal's structure and ground state.", "The gap in r²SCAN is typically 20 to 30% too narrow, by our tests."], "values": {"electron_mass_mₑ": 0.21, "electron_masses_by_direction_mₑ": {"in the ab plane": 0.21, "along c": 0.22}, "electron_density_of_states_mass_mₑ": 0.2, "effective_density_of_conduction_states_at_300_K_per_cm3": 2.3e+18, "conduction_bottom_at": "Γ", "distance_to_the_next_conduction_band_eV": 0.0, "hole_mass_mₑ": 1.3, "hole_masses_by_direction_mₑ": {"in the ab plane": 1.1, "along c": 2.2}, "hole_density_of_states_mass_mₑ": 1.9, "effective_density_of_valence_states_at_300_K_per_cm3": 6.6e+19, "valence_top_at": "Γ", "distance_to_the_next_valence_band_eV": 0.0}, "measured": ["Measured on ZnS (hexagonal (C6v)): electron mass 0.28 m_e (single crystal).", "Measured on ZnS (wurtzite, P63mc): electron mass 0.28 m_e (in the basal plane).", "Measured on ZnS (wurtzite, P63mc): electron mass 0.28 m_e (along c).", "Measured on ZnS (phase not stated): electron mass 0.28 m_e (at Γ).", "Measured on ZnS (phase not stated): electron mass 0.28 m_e (300 K).", "Measured on ZnS (phase not stated): hole mass 0.57 m_e (average weighted mass).", "Measured on ZnS (wurtzite, P63mc): hole mass 0.49 m_e (in the basal plane, top valence band (Γ9)).", "Measured on ZnS (phase not stated): hole mass 1.4 m_e (along c).", "Measured on ZnS (phase not stated): hole mass 0.58 m_e (300 K, zincblende and wurtzite not distinguished).", "Measured on ZnS (wurtzite, P63mc): hole mass 0.49 m_e (in the basal plane, 298 K).", "Measured on ZnS (wurtzite, P63mc): hole mass 1.4 m_e (along c, top valence band (Γ9), approximate).", "Measured on ZnS (wurtzite, P63mc): hole mass 0.6 m_e.", "Measured on ZnS (P63mc): hole mass 1.4 m_e (along c, top)."], "structure": {"cell": {"a": 3.81, "c": 168.164}, "sites": [["Zn", "3a", 0, 0, 0], ["Zn", "3a", 0, 0, 0.0371], ["Zn", "3a", 0, 0, 0.0741], ["Zn", "3a", 0, 0, 0.1297], ["Zn", "3a", 0, 0, 0.1852], ["Zn", "3a", 0, 0, 0.2408], ["Zn", "3a", 0, 0, 0.2963], ["Zn", "3a", 0, 0, 0.3519], ["Zn", "3a", 0, 0, 0.426], ["Zn", "3a", 0, 0, 0.4815], ["Zn", "3a", 0, 0, 0.5556], ["Zn", "3a", 0, 0, 0.5926], ["Zn", "3a", 0, 0, 0.6482], ["Zn", "3a", 0, 0, 0.7223], ["Zn", "3a", 0, 0, 0.7778], ["Zn", "3a", 0, 0, 0.8333], ["Zn", "3a", 0, 0, 0.8704], ["Zn", "3a", 0, 0, 0.9445], ["S", "3a", 0, 0, 0.0139], ["S", "3a", 0, 0, 0.0509], ["S", "3a", 0, 0, 0.088], ["S", "3a", 0, 0, 0.1435], ["S", "3a", 0, 0, 0.1991], ["S", "3a", 0, 0, 0.2547], ["S", "3a", 0, 0, 0.3102], ["S", "3a", 0, 0, 0.3658], ["S", "3a", 0, 0, 0.4398], ["S", "3a", 0, 0, 0.4954], ["S", "3a", 0, 0, 0.5694], ["S", "3a", 0, 0, 0.6065], ["S", "3a", 0, 0, 0.662], ["S", "3a", 0, 0, 0.7362], ["S", "3a", 0, 0, 0.7917], ["S", "3a", 0, 0, 0.8472], ["S", "3a", 0, 0, 0.8843], ["S", "3a", 0, 0, 0.9584]], "relaxed_in": "r²SCAN", "starting_structure": "a calculated one from the Materials Project"}, "ground_state": {"method": "r²SCAN", "program": "dft", "energy_above_hull_meV_per_atom": 0, "magnetic_order": "none"}, "notes_on_the_results": {"notes": ["Two bands meet at the valence top, to within 5 meV."]}, "run_times": {"this_property": ["r²SCAN single point with band energies, 8 runs (36 atoms, 49 k-points): from 13 s (bands at 16 k-points) to 4.2 min (bands at 160 k-points) on 16 vCPUs (Intel Xeon), summing to 13 min.", "BoltzTraP2, band interpolation and Boltzmann transport (36 atoms, 26 bands, 100 irreducible k-points): 27 s on 4 vCPUs (AMD EPYC).", "Together these used 3.6 vCPU-hours."]}}